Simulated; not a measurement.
{"formula": "La2Fe2Si2B", "space_group": "C2/m", "property": "orbital make-up of the electronic states", "method": {"name": "r²SCAN, with Löwdin's projections of the states", "program": "our DFT code", "known_error": "In our tests on 61 crystals, our DFT code and VASP agreed within 0.05 eV on a centre and 1 point on a share nine times in ten, but another choice of orbitals often changes a share by 10 to 60% of itself, and typically moves a centre by 0.1 eV, or by 0.3 for an early metal's d and 0.7 for a metal's p."}, "notes": ["Our DFT code projects the states on free atoms' orbitals, made orthogonal by Löwdin's method, and our own script averages over energy, so counts and shares are approximate.", "A shell's centre is the mean energy of the middle 80% of its filled states, over all its element's atoms, and its marks are the means around their 10% and 90% points. Its count includes its share of the bonds, so a formally empty shell has one too.", "Energies are from the Fermi level, and states are counted down to −12 eV, or −17 for La 5d, Si 3p and B 2p. A shell may have gaps between its marks, so its centre is a mean and needn't be a level. Weight in a distant band can pull a mark far out, and the centre too.", "Densities of states are of both spins, and are converged to about 5%, except beside narrow peaks and in dips. Those at the Fermi level are averaged over about 0.1 eV, so beside a steep edge they take in its tail.", "The rest of the states lies in shells that aren't named, such as most elements' outer s, or in no orbital, as between the atoms. Most metals' empty p shells aren't projected on, so their neighbours' counts and shares take in part of that weight.", "The d shell of La is wide enough to take in part of the neighbours' states, so its weight in the filled states and at the Fermi level can be too high.", "The f shell of La is empty in the free atom, so its count is mixed in from other states, and its weight in the filled states and at the Fermi level depends much on the projection.", "The remaining notes are on the crystal's structure and ground state.", "r²SCAN puts the magnetic metals Cr, Fe and Co too low in energy beside many of their compounds, so one that has been made can seem unstable, most of all where that element is among its competing phases.", "r²SCAN can give a metal moments that are too large, or that the real one lacks, and can choose the wrong order."], "values": {"filled_shells": {"La 5d": {"electrons_per_atom": 2.2, "centre_eV": -2.58, "lower_mark_eV": -7.3, "upper_mark_eV": -0.5}, "La 4f": {"electrons_per_atom": 0.2, "centre_eV": -1.83, "lower_mark_eV": -5.1, "upper_mark_eV": -0.3}, "Fe 3d": {"electrons_per_atom": 6.9, "centre_eV": -2.13, "lower_mark_eV": -3.7, "upper_mark_eV": -0.6}, "Si 3p": {"electrons_per_atom": 2.9, "centre_eV": -2.66, "lower_mark_eV": -4.7, "upper_mark_eV": -1.1}, "B 2p": {"electrons_per_atom": 2.4, "centre_eV": -2.33, "lower_mark_eV": -5.0, "upper_mark_eV": -0.9}}, "states_at_the_fermi_level_per_eV_per_atom": 0.37, "mean_states_per_eV_per_atom_in_ranges_from_the_fermi_level": {"−1.5 to 0 eV": 0.78, "−0.3 to 0 eV": 0.4, "0 to 0.3 eV": 0.44, "0 to 1.5 eV": 0.63}, "shares_at_the_fermi_level_percent": {"Fe 3d": 40, "La 5d": 35, "Si 3p": 9, "B 2p": 4, "La 4f": 4, "the rest": 9}, "states_at_the_fermi_level_per_eV_per_atom_of_its_element": {"La 5d": 0.45, "La 4f": 0.047, "Fe 3d": 0.51, "Si 3p": 0.11, "B 2p": 0.11}}, "structure": {"cell": {"a": 11.217, "b": 4.155, "c": 7.269, "beta": 129.72}, "sites": [["La", "4i", 0.4425, 0, 0.6969], ["Fe", "4i", 0.1999, 0, 0.0883], ["Si", "4i", 0.1912, 0, 0.7624], ["B", "2a", 0, 0, 0]], "relaxed_in": "r²SCAN", "starting_structure": "a guess, made by putting other elements into a structure that a learned potential had relaxed, and scaling its cell"}, "ground_state": {"method": "r²SCAN", "program": "our DFT code", "energy_above_hull_meV_per_atom": 101, "magnetic_order": "antiferromagnetic"}, "notes_on_the_results": {"notes": ["Within 1.5 eV of the Fermi level the density of states, per eV and atom and averaged over about 0.1 eV, is highest (1.28) at the lower end of that range. Within 1.5 eV of the Fermi level it is lowest (0.33) at −0.10 eV."]}, "run_times": {"this_property": ["Our DFT code, r²SCAN single point with density of states (7 atoms, 10×10×10 k-mesh, 18×18×18 k-mesh for the density of states, spin-polarised): 3.5 min on 16 vCPUs (AMD EPYC)."]}}